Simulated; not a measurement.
{"formula": "Sr5GeBi2", "space_group": "Pnma", "property": "refractive index and optical absorption", "method": {"name": "r²SCAN with spin–orbit coupling, by independent particles, with the shift that would give HSE06's gap without the coupling, and without excitons, local fields or phonons", "program": "dft", "known_error": "In our tests it missed 15 measured gaps of compounds of Tl, Pb or Bi by 0.4 eV on average, mostly too low, and eight refractive indices were 4% too high."}, "notes": ["Each transition is smeared by 0.1 eV, which limits how well an onset is placed.", "The remaining notes are on the crystal's structure and ground state.", "The ground state's band edges weren't searched for again with spin–orbit coupling, so its gap with that may be too wide. The ground state's two gaps alone don't show whether spin–orbit coupling has inverted the bands.", "Without spin–orbit coupling, the gap in r²SCAN+rVV10 of a compound of Pb, Bi or Po can be far wider than the real one, as it is in PbTe and Bi₂Te₃.", "With spin–orbit coupling a gap in r²SCAN+rVV10 is usually too narrow, unless the bands are inverted, so it needn't be nearer the real one than the gap without."], "structure": {"cell": {"a": 13.692, "b": 9.987, "c": 8.565}, "sites": [["Sr", "4c", 0.0003, 0.25, 0.0542], ["Sr", "4c", 0.1936, 0.25, 0.6524], ["Sr", "4c", 0.2859, 0.25, 0.1758], ["Sr", "8d", 0.0807, 0.5256, 0.3299], ["Ge", "4c", 0.0066, 0.25, 0.4458], ["Bi", "8d", 0.1691, 0.0053, 0.9491]], "relaxed_in": "r²SCAN+rVV10", "starting_structure": "a guess, made by putting other elements into another crystal's structure, and relaxing or resizing it with learned potentials"}, "values": {"refractive_index_at_long_wavelengths": 3.57, "electronic_permittivity": 12.7, "refractive_index_at_589_nm": 3.69, "refractive_index_at_589_nm_by_polarisation": {"along a": 3.81, "along b": 3.67, "along c": 3.62}, "birefringence_at_long_wavelengths": 0.034, "birefringence_at_589_nm": 0.188, "abbe_number": null, "onset_of_direct_absorption_at_1_per_μm_eV": 0.56, "onset_above_band_gap_eV": 0.15, "onset_of_direct_absorption_at_10_per_μm_eV": 1.34, "direct_absorption_at_589_nm_per_μm": 39, "efficiency_of_an_ideal_solar_cell_0.5_μm_thick_by_direct_absorption_percent": 9.3}, "ground_state": {"method": "r²SCAN+rVV10", "program": "dft", "energy_above_hull_meV_per_atom": 0, "magnetic_order": "none"}, "notes_on_the_results": {"notes": ["Every transition is moved up by 0.03 eV, which without the coupling would make the least direct gap 0.58 eV, as in HSE06. The coupling narrows r²SCAN's least direct gap by 0.18 eV, to 0.37 eV, which the shift makes 0.41 eV. It narrows r²SCAN's band gap by 0.18 eV, and the same change turns the 0.58 eV in HSE06 into 0.41 eV.", "Some polarisation reaches 1 per μm at 0.41 eV, and at 0.74 eV all of them do, a spread of 0.33 eV. By axis, it is first reached at 0.41 eV along a, 0.51 eV along b and 0.59 eV along c. In between, the strongest absorption falls back to 0.88 per μm, at 0.50 eV.", "Up to 7 eV, the mean ε₂, smoothed by 0.1 eV, has a peak of 13 at 2.2 eV.", "Light of 589 nm lies above the direct gap, so the index there is the real part of a complex one, which we haven't tested and which can change fast with the wavelength. The mean index doesn't rise from 656 nm to 486, where it is 3.94 and 3.14, so it has no Abbe number.", "Sunlight (AM1.5G) offers 66.9 mA/cm² above the band gap of 0.41 eV, of which a film 500 nm thick on a mirror, with no reflection at its front, absorbs 63.2. With only the radiative loss of a perfect absorber with that gap, a film's efficiency would be 9.3%.", "Without the coupling, by the same functional and shift, absorption would reach 1 per μm at 0.83 eV, which is 0.25 eV above its band gap of 0.58 eV; the spread between polarisations would be 0.35 eV; at 589 nm the absorption would be 35 per μm and the index 3.84; a film's efficiency would be 16.1%."]}, "run_times": {"this_property": ["r²SCAN single point (32 atoms, 12 k-points): 35 s on 4 vCPUs (AMD EPYC).", "r²SCAN single point (32 atoms, 36 k-points): 13 s on 16 vCPUs (AMD EPYC).", "r²SCAN single point with band energies, 2 runs (32 atoms, 24 k-points): 17 s (bands at 4 k-points) and 59 s (bands at 42 k-points) on 16 vCPUs (AMD EPYC).", "HSE06 single point with band energies (32 atoms, 4 k-points, bands at 6 k-points): 44 s on 32 vCPUs (Intel Xeon).", "r²SCAN+SOC single point with band energies (32 atoms, 18 k-points, with a search for the band edges over many further k-points): 87 s on 16 vCPUs (AMD EPYC).", "r²SCAN+SOC ground state and band symmetries (32 atoms, 32 k-points): 21 min on 16 vCPUs (AMD EPYC).", "r²SCAN+SOC single point with independent-particle optics (32 atoms, 24 k-points, 192-point k-mesh for the optics, 970 bands): 23 min on 16 vCPUs (AMD EPYC).", "r²SCAN single point with independent-particle optics, 2 runs (32 atoms, 485 bands): 2.6 min (36 k-points, k·p interpolation between the k-points) and 3.6 min (24 k-points, 192-point k-mesh for the optics) on 16 vCPUs (AMD EPYC).", "Together these used 15 vCPU-hours."]}}